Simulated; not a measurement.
{"material": "amorphous SiO₂/largely crystalline HfO₂ with an oxide layer of 75% Ta and 25% Al", "family": "dipole layers between amorphous silica and largely crystalline hafnia", "design": {"dopant": "Al", "codopant": "Ta", "share": 75}, "added_cations_1e14_per_cm2": {"Al": 1.81, "Ta": 5.44}, "method": "Learned potentials made this structure. NEP89 quenched the two films, and PET-MAD relaxed them, and then, with every mass set to 25 u, melted the middle of the stack at 5000 K, held it at 3200 K for 4.5 ps, cooled it to 1400 K in 9 ps and then to 100 K, and relaxed it. r²SCAN at 500 eV (PAW, Γ point, dipole correction) then relaxed it for up to 12 steps, towards 0.12 eV/Å. Atoms tagged 0 stayed where the potentials put them, and those tagged 2 moved as one body. The undoped stacks' and crystalline oxides' values were calculated beforehand in the DFT code, with the same PAW files. A threshold shift is the vacuum step of a blank, which is the same stack with a layer of HfO₂, less this stack's.", "check_against_measurements": "This method missed its check: for six elements, differences between mean shifts were 0.32 V off, where 0.25 was allowed and predicting no change gives 0.44. That supports a large change's direction, and not its size. The other quantities are unchecked. Measured with Al alone, in other stacks: +40 mV for each 10¹⁴/cm² (Suarez-Segovia et al., IEEE Electron Device Letters), and +0.12 V for 0.56 nm of its oxide (Zheng et al., IEEE Transactions on Electron Devices, 2022).", "limits": "There is no silicon channel, gate metal or fixed charge, and the layer was put at the interface by hand. The potentials have no explicit long-range electrostatics. PET-MAD's energies favour large dipoles more than r²SCAN's do, so it probably exaggerates differences between layers. The slab's free faces can set its gap. The melt's height is fixed by an assumed volume for each oxide, which the added thickness mostly repeats.", "note": "This is one small glass. Its step scatters from glass to glass by 0.6 to 1.2 V, depending on the layer, so only the mean of many is a prediction. A state's shares are as the DFT code divides it among the atoms, and another division would give other shares.", "zero_of_the_shifts": "The blank only adds HfO₂ to HfO₂, which should shift nothing, yet its vacuum step lies 0.26 ± 0.05 V from that of the stack with no layer, for an unknown cause. So the zero of these shifts is unsure by about that much, and those from the blank were mostly more negative than the measured ones.", "threshold_shift_of_all_cells_V": {"mean": 0.017, "standard_error": 0.079, "cells": 126, "mean_from_the_stack_with_no_layer": 0.278}, "r2SCAN": {"vacuum_step_hafnia_less_silica_eV": -3.741, "slab_gap_eV": 0.68, "highest_filled_state_shares": {"O": 0.95, "Si": 0.05, "Hf": 0.0, "Ta": 0.0, "Al": 0.0}, "lowest_empty_state_shares": {"O": 0.39, "Si": 0.0, "Hf": 0.59, "Ta": 0.02, "Al": 0.0}, "threshold_shift_V": 2.157, "largest_force_left_eV_per_angstrom": 0.804, "dopants": {"Al": {"effective_coordination_number": 4.47, "oxygen_bond_angstrom": 1.794, "share_of_its_oxygens_on_Si": 0.22, "share_of_its_oxygens_on_Hf": 0.33}, "Ta": {"effective_coordination_number": 4.64, "oxygen_bond_angstrom": 1.922, "share_of_its_oxygens_on_Si": 0.38, "share_of_its_oxygens_on_Hf": 0.38}}, "Si_O_Si_bridges": 41, "oxygens_on_one_Si": 14, "O_O_bonds": 0}, "structure_from_the_learned_potentials": {"cell_angstrom": [10.5, 10.5, 29.0], "elements": "O O Si O O O O Si O O O Si O O O Si O Si Si O O O O O O O Si O Si Si O O O Si O O Si O Si O Si O O O O Si O O Si O Si O O O O Si O O Si O O Si Si O O Si Si O Si Si O O O Hf O Hf O Hf Hf Hf Hf Hf O O O O O Hf O O O O O O O Hf O Hf O Hf O Hf O O Hf O Hf O Hf O O O Hf O O O O Hf O O O O O Hf O Hf Hf O O O Hf O Hf O O O O Hf O Hf O O O O O O Ta O O O O O O O Ta Al Ta O Ta O O O O Al Ta O O O Ta O", "tags": "01110110011110011111010011011001010100000110011000001100011110110000110111122212122222121112121122212221112212111122212212121121121111112222212111111111111111111111111111", "positions_angstrom": [[8.967, 6.445, 8.105], [8.595, 1.317, 12.339], [3.011, 3.793, 11.612], [5.032, 6.669, 9.751], [9.405, 0.626, 7.992], [9.572, 6.748, 12.262], [9.156, 5.025, 10.25], [9.169, 3.607, 6.237], [5.308, 5.463, 5.278], [5.877, 5.559, 14.451], [8.553, 5.434, 14.849], [7.188, 9.405, 14.111], [3.238, 7.774, 11.28], [7.286, 8.563, 7.869], [1.901, 3.538, 7.518], [10.18, 1.362, 12.02], [7.961, 10.479, 10.138], [2.079, 4.371, 8.897], [9.431, 10.413, 9.442], [2.636, 9.603, 9.597], [4.008, 9.13, 7.358], [3.686, 4.644, 8.942], [6.119, 5.39, 7.71], [0.86, 5.498, 8.779], [4.264, 10.322, 11.658], [6.24, 1.526, 11.352], [3.455, 10.267, 8.354], [7.363, 5.61, 12.243], [3.083, 9.362, 11.102], [6.698, 5.622, 6.159], [3.082, 10.198, 5.196], [10.419, 0.609, 10.573], [2.336, 0.606, 7.53], [7.44, 0.51, 11.558], [7.866, 4.524, 5.812], [0.116, 2.869, 12.161], [9.377, 0.523, 6.365], [7.292, 7.122, 5.803], [1.704, 3.716, 5.916], [3.676, 7.601, 5.063], [1.979, 0.696, 5.935], [1.891, 9.724, 12.152], [5.394, 7.198, 12.406], [3.804, 6.419, 7.242], [4.608, 0.813, 8.876], [3.041, 7.398, 15.661], [7.017, 9.81, 12.567], [8.884, 2.026, 5.912], [8.414, 7.812, 8.78], [9.402, 3.874, 7.822], [4.685, 5.792, 8.434], [0.396, 0.261, 5.787], [1.893, 3.803, 10.404], [4.212, 3.125, 16.016], [2.661, 4.949, 5.353], [9.754, 5.168, 8.727], [0.123, 4.007, 5.554], [3.392, 5.836, 15.398], [6.519, 6.504, 13.311], [3.851, 5.195, 11.625], [7.872, 7.327, 10.251], [7.172, 8.71, 6.235], [8.482, 6.155, 11.196], [3.909, 2.504, 11.27], [8.358, 9.813, 5.866], [4.127, 9.036, 5.742], [3.829, 6.07, 5.66], [2.122, 2.226, 5.359], [4.388, 6.658, 11.252], [4.763, 1.345, 11.93], [5.762, 9.239, 5.569], [9.658, 8.833, 9.104], [6.803, 4.492, 16.729], [7.35, 2.613, 17.792], [0.398, 1.608, 19.966], [3.733, 9.241, 22.403], [0.231, 5.36, 23.882], [1.98, 1.405, 23.506], [3.54, 8.13, 18.611], [7.228, 3.997, 22.413], [5.438, 5.086, 19.69], [1.981, 6.657, 23.511], [8.971, 5.407, 21.931], [7.233, 7.805, 23.937], [8.969, 0.156, 21.919], [0.231, 7.803, 23.933], [3.586, 9.447, 20.27], [0.23, 3.994, 22.408], [9.037, 4.451, 17.95], [2.037, 9.62, 18.094], [2.904, 0.284, 15.044], [5.484, 8.127, 22.122], [8.771, 2.316, 19.292], [1.98, 5.406, 21.927], [9.23, 6.968, 18.622], [0.245, 8.169, 17.738], [7.228, 2.552, 23.935], [7.23, 9.243, 22.403], [8.977, 2.881, 22.119], [8.779, 5.408, 19.859], [8.98, 8.127, 22.119], [0.23, 9.242, 22.404], [7.225, 0.11, 23.877], [0.158, 4.488, 20.164], [7.384, 8.287, 18.59], [0.228, 9.574, 20.241], [8.976, 1.406, 23.505], [5.479, 2.88, 22.121], [1.908, 0.309, 19.825], [5.482, 5.409, 21.929], [5.595, 3.115, 18.712], [7.094, 7.224, 16.888], [0.106, 2.91, 18.462], [1.732, 1.697, 17.785], [3.732, 0.107, 23.876], [1.982, 2.877, 22.116], [0.231, 2.55, 23.928], [9.002, 0.337, 19.789], [5.478, 0.157, 21.917], [3.731, 7.802, 23.933], [6.945, 6.566, 19.58], [1.981, 8.127, 22.119], [7.369, 9.497, 20.335], [5.482, 6.656, 23.515], [4.461, 5.118, 17.795], [3.622, 2.86, 18.161], [5.478, 1.403, 23.506], [9.071, 9.502, 18.177], [3.676, 4.085, 20.243], [0.222, 0.11, 23.876], [5.375, 0.182, 19.767], [9.735, 7.14, 16.17], [2.116, 5.431, 19.811], [9.333, 1.856, 16.943], [1.531, 7.167, 19.0], [7.243, 4.217, 20.317], [7.227, 5.36, 23.893], [8.979, 6.657, 23.515], [3.727, 2.549, 23.935], [3.731, 3.994, 22.41], [1.978, 0.154, 21.923], [3.7, 1.414, 19.67], [3.73, 5.359, 23.885], [1.886, 4.105, 18.302], [5.455, 8.992, 18.651], [2.95, 8.234, 14.276], [9.938, 6.654, 14.112], [1.641, 7.626, 16.42], [0.257, 8.372, 14.088], [6.544, 1.762, 16.093], [0.643, 10.364, 15.964], [6.943, 0.824, 18.739], [4.135, 7.938, 16.722], [3.914, 6.589, 19.824], [5.008, 0.997, 15.368], [0.837, 3.612, 13.56], [8.309, 5.843, 16.651], [0.652, 5.331, 14.057], [1.653, 9.62, 13.966], [7.412, 7.755, 14.025], [4.081, 0.88, 17.15], [0.1, 2.662, 14.872], [2.487, 3.6, 13.11], [2.322, 0.362, 16.75], [9.81, 1.016, 15.293], [8.414, 10.249, 14.828], [4.87, 1.562, 13.58], [5.852, 9.842, 14.966], [4.911, 4.846, 15.957], [0.237, 0.551, 13.414]]}, "structure_after_r2SCAN": {"cell_angstrom": [10.5, 10.5, 29.0], "elements": "O O Si O O O O Si O O O Si O O O Si O Si Si O O O O O O O Si O Si Si O O O Si O O Si O Si O Si O O O O Si O O Si O Si O O O O Si O O Si O O Si Si O O Si Si O Si Si O O O Hf O Hf O Hf Hf Hf Hf Hf O O O O O Hf O O O O O O O Hf O Hf O Hf O Hf O O Hf O Hf O Hf O O O Hf O O O O Hf O O O O O Hf O Hf Hf O O O Hf O Hf O O O O Hf O Hf O O O O O O Ta O O O O O O O Ta Al Ta O Ta O O O O Al Ta O O O Ta O", "tags": "01110110011110011111010011011001010100000110011000001100011110110000110111122212122222121112121122212221112212111122212212121121121111112222212111111111111111111111111111", "positions_angstrom": [[8.967, 6.445, 8.105], [8.437, 1.17, 12.277], [2.904, 3.588, 11.534], [5.062, 6.572, 9.808], [9.405, 0.626, 7.992], [9.386, 6.45, 12.354], [9.097, 4.965, 10.215], [9.169, 3.607, 6.237], [5.308, 5.463, 5.278], [5.747, 5.321, 14.401], [8.383, 5.021, 14.388], [6.948, 9.13, 13.887], [2.976, 7.409, 11.054], [7.286, 8.563, 7.869], [1.901, 3.538, 7.518], [10.014, 1.333, 11.882], [7.946, 10.352, 10.048], [2.05, 4.365, 8.885], [9.421, 10.352, 9.374], [2.494, 9.409, 9.381], [4.008, 9.13, 7.358], [3.642, 4.678, 8.972], [6.119, 5.39, 7.71], [0.86, 5.498, 8.779], [4.021, 9.932, 11.428], [6.1, 1.285, 11.172], [3.455, 10.267, 8.354], [7.084, 5.494, 12.02], [2.827, 8.996, 10.853], [6.698, 5.622, 6.159], [3.082, 10.198, 5.196], [10.362, 0.618, 10.478], [2.336, 0.606, 7.53], [7.327, 0.322, 11.433], [7.866, 4.524, 5.812], [-0.11, 2.839, 12.111], [9.377, 0.523, 6.365], [7.292, 7.122, 5.803], [1.704, 3.716, 5.916], [3.676, 7.601, 5.063], [1.979, 0.696, 5.935], [1.541, 9.313, 11.816], [5.076, 7.037, 12.468], [3.804, 6.419, 7.242], [4.608, 0.813, 8.876], [2.456, 6.94, 15.302], [6.897, 9.555, 12.344], [8.884, 2.026, 5.912], [8.414, 7.812, 8.78], [9.402, 3.874, 7.822], [4.685, 5.792, 8.434], [0.396, 0.261, 5.787], [1.777, 3.771, 10.371], [3.761, 2.668, 15.664], [2.661, 4.949, 5.353], [9.754, 5.168, 8.727], [0.123, 4.007, 5.554], [2.991, 5.419, 15.028], [6.3, 6.294, 13.192], [3.848, 4.927, 11.633], [7.899, 7.325, 10.268], [7.172, 8.71, 6.235], [8.358, 6.048, 11.152], [3.668, 2.268, 11.047], [8.358, 9.813, 5.866], [4.127, 9.036, 5.742], [3.829, 6.07, 5.66], [2.122, 2.226, 5.359], [4.242, 6.43, 11.207], [4.54, 0.983, 11.331], [5.762, 9.239, 5.569], [9.699, 8.787, 9.072], [6.355, 3.838, 16.383], [6.879, 2.052, 17.415], [-0.092, 1.105, 19.605], [3.285, 8.727, 22.04], [-0.217, 4.846, 23.52], [1.532, 0.89, 23.143], [3.156, 7.62, 18.359], [6.78, 3.483, 22.05], [5.028, 4.562, 19.356], [1.533, 6.143, 23.148], [8.523, 4.893, 21.568], [6.785, 7.291, 23.574], [8.521, -0.358, 21.557], [-0.217, 7.289, 23.57], [3.143, 8.954, 19.937], [-0.218, 3.48, 22.045], [8.644, 4.222, 17.543], [1.614, 9.092, 17.746], [2.597, -0.173, 14.773], [5.036, 7.613, 21.759], [8.334, 1.884, 18.907], [1.532, 4.892, 21.564], [8.892, 6.774, 18.816], [-0.21, 7.729, 17.544], [6.78, 2.038, 23.572], [6.782, 8.729, 22.04], [8.529, 2.367, 21.756], [8.342, 4.977, 19.479], [8.532, 7.613, 21.756], [-0.219, 8.728, 22.041], [6.777, -0.404, 23.514], [-0.272, 3.977, 19.793], [7.006, 7.777, 18.249], [-0.187, 9.058, 19.837], [8.528, 0.892, 23.142], [5.031, 2.366, 21.758], [1.455, -0.155, 19.449], [5.034, 4.895, 21.566], [5.15, 2.605, 18.397], [6.589, 6.688, 16.604], [-0.332, 2.468, 18.091], [1.324, 1.181, 17.567], [3.284, -0.407, 23.513], [1.534, 2.363, 21.753], [-0.217, 2.036, 23.565], [8.56, -0.121, 19.424], [5.03, -0.357, 21.554], [3.283, 7.288, 23.57], [6.501, 6.035, 19.182], [1.533, 7.613, 21.756], [6.939, 8.985, 19.988], [5.034, 6.142, 23.153], [4.106, 4.689, 17.416], [3.209, 2.334, 17.819], [5.03, 0.889, 23.143], [8.644, 9.088, 17.792], [3.228, 3.573, 19.883], [-0.226, -0.405, 23.513], [4.923, -0.315, 19.394], [9.127, 6.64, 16.158], [1.683, 4.905, 19.441], [8.881, 1.576, 16.572], [1.203, 6.632, 18.55], [6.804, 3.728, 19.995], [6.779, 4.846, 23.53], [8.531, 6.143, 23.152], [3.279, 2.035, 23.572], [3.283, 3.48, 22.047], [1.53, -0.36, 21.56], [3.26, 0.921, 19.399], [3.282, 4.845, 23.522], [1.481, 3.622, 17.914], [5.049, 8.483, 18.319], [2.458, 7.797, 13.929], [9.845, 6.407, 14.179], [0.931, 7.105, 15.86], [-0.247, 8.305, 13.881], [6.114, 1.26, 15.757], [0.296, 10.096, 15.699], [6.538, 0.317, 18.447], [3.468, 7.497, 16.423], [3.5, 6.05, 19.524], [4.585, 0.563, 14.923], [0.729, 3.407, 13.516], [7.664, 5.246, 16.092], [0.57, 5.096, 14.037], [1.3, 9.297, 13.617], [7.217, 7.498, 13.909], [3.691, 0.436, 16.894], [0.02, 2.426, 14.823], [2.378, 3.339, 13.032], [1.971, -0.107, 16.471], [9.569, 0.775, 14.954], [8.119, 10.018, 14.617], [4.567, 1.102, 13.174], [5.521, 9.431, 14.632], [4.449, 4.405, 15.604], [0.114, 0.426, 13.174]]}, "run_times": ["melt and quench of 2 cells with the learned potential PET-MAD, 64 runs (170 atoms): 2,696 to 5,265 s each on 4 vCPUs (AMD EPYC, Intel Xeon).", "r²SCAN relaxation, 128 runs (170 atoms): 122 to 1,030 s each on 16 vCPUs (AMD EPYC, Intel Xeon).", "HSE06 single point, 4 runs (170 atoms): 577 to 1,175 s each on 16 vCPUs (Intel Xeon)."]}